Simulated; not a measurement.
{"series": "Core levels after a step on several surfaces: Hf(OMe)₄ monomer binds at X–H and loses OMe as MeOH", "what_changes": "the surface", "about": "These values are gathered from the members' own records, and the series may have further members that aren't given here. A pair of members is compared in the methods that have both. The methods disagree on it if two put it in opposite orders, each by more than any stated margin, and it's otherwise too close to tell if one is within that margin. Signs are counted likewise. A percentage is null where the mean size is within the margin. Agreement between methods doesn't show that they're right.", "quantities": [{"quantity": "Hf 4f7/2 binding energy from the clean face's vacuum level, in eV", "methods_and_checks": ["Plane-wave PAW DFT in VASP 6.6.1, as the difference of total energies with and without a core hole, corrected on a surface for the hole's periodic images. Each functional takes the same structure, which r²SCAN+rVV10 in our DFT code relaxed, mostly from a learned potential's proposal. Each element's binding energies are tied to one measured line, so the functionals' agreement on their size shows little, and it's their changes between members that test them. The runs have a frozen core, and on our test molecules r²SCAN's 2p shifts of Al, Si, P and S were on average 6 to 7% larger than all-electron PySCF's, by up to 0.6 eV, and some metals' were off by as large a share or more. A small shift whose initial- and final-state parts nearly cancel can be off by a larger one. A member with unlike atoms of an element gives the sort that its note names. Unless the quantity names an element, that atom can be of another element from one member to the next, as the one that binds comes first. Outside metals each face has its own zero, its vacuum level, so a change of binding energy between faces includes that of their potentials, and spectra wouldn't show it as it stands. Members can differ in their site and coverage, and their own records have the known errors."], "members": [{"member": "Si(100)-(2×1), with one H on each dimer atom", "note": "4f7/2 of Hf in C3H9HfO3, bonded to 3 O, and to Si of the surface; its own record has a doubt; its sort is unchecked against measurements. Its energy was slow to settle, probably as electrons drifted into a level that the hole pulls down, so every functional's value may include some or all of that transfer.", "HSE06": 20.81, "PBEsol": 20.56}, {"member": "hydroxylated monoclinic HfO₂(-111), with 2.3 terminal OH and 2.3 bridging OH per nm²", "note": "4f7/2 of Hf in C3H9HfO3, bonded to 3 O, and to 2 O of the surface; its sort is unchecked against measurements", "r²SCAN": 21.32, "HSE06": 21.32, "PBEsol": 20.98}, {"member": "hydroxylated α-Al₂O₃(0001), with 15.3 bridging OH per nm²", "note": "4f7/2 of Hf in C3H9HfO3, bonded to 3 O, and to 3 O of the surface; its sort is unchecked against measurements", "r²SCAN": 19.92, "HSE06": 19.92, "PBEsol": 19.57}, {"member": "α-cristobalite SiO₂(101) with 4.9 single silanols per nm²", "note": "4f7/2 of Hf in C3H9HfO3, bonded to 3 O, and to 2 O of the surface; its sort is unchecked against measurements", "r²SCAN": 22.24, "HSE06": 22.27, "PBEsol": 21.89}, {"member": "β-Si₃N₄(0001) with 6.0 NH₂ and 6.0 NH per nm²", "note": "4f7/2 of Hf in C3H9HfO3, bonded to 3 O, and to 4 N of the surface; its sort is unchecked against measurements", "r²SCAN": 19.53, "HSE06": 19.52, "PBEsol": 19.16}]}, {"quantity": "O 1s binding energy from the clean face's vacuum level, in eV", "methods_and_checks": ["Plane-wave PAW DFT in VASP 6.6.1, as the difference of total energies with and without a core hole, corrected on a surface for the hole's periodic images. Each functional takes the same structure, which r²SCAN+rVV10 in our DFT code relaxed, mostly from a learned potential's proposal. Each element's binding energies are tied to one measured line, so the functionals' agreement on their size shows little, and it's their changes between members that test them. The runs have a frozen core, and on our test molecules r²SCAN's 2p shifts of Al, Si, P and S were on average 6 to 7% larger than all-electron PySCF's, by up to 0.6 eV, and some metals' were off by as large a share or more. A small shift whose initial- and final-state parts nearly cancel can be off by a larger one. A member with unlike atoms of an element gives the sort that its note names. Unless the quantity names an element, that atom can be of another element from one member to the next, as the one that binds comes first. Outside metals each face has its own zero, its vacuum level, so a change of binding energy between faces includes that of their potentials, and spectra wouldn't show it as it stands. Members can differ in their site and coverage, and their own records have the known errors."], "members": [{"member": "Si(100)-(2×1), with one H on each dimer atom", "note": "1s of O in C3H9HfO3, bonded to C and Hf; its sort is unchecked against measurements", "r²SCAN": 536.71, "HSE06": 536.65, "PBEsol": 536.79}, {"member": "hydroxylated monoclinic HfO₂(-111), with 2.3 terminal OH and 2.3 bridging OH per nm²", "note": "1s of O in C3H9HfO3, bonded to C and Hf, and to Hf of the surface; its sort is unchecked against measurements", "r²SCAN": 536.93, "HSE06": 536.94, "PBEsol": 537.01}, {"member": "hydroxylated α-Al₂O₃(0001), with 15.3 bridging OH per nm²", "note": "1s of O in C3H9HfO3, bonded to C and Hf; its sort is unchecked against measurements", "r²SCAN": 535.08, "HSE06": 535.03, "PBEsol": 535.22}, {"member": "α-cristobalite SiO₂(101) with 4.9 single silanols per nm²", "note": "1s of O in C3H9HfO3, bonded to C and Hf; its sort is unchecked against measurements", "r²SCAN": 537.2, "HSE06": 537.19, "PBEsol": 537.33}, {"member": "β-Si₃N₄(0001) with 6.0 NH₂ and 6.0 NH per nm²", "note": "1s of O in C3H9HfO3, bonded to C and Hf; its sort is unchecked against measurements", "r²SCAN": 534.45, "HSE06": 534.39, "PBEsol": 534.59}], "agreement": {"margin": 0.1, "all methods": {"on_each_member's_sign": {"agree": 5, "disagree": 0}, "on_each_pair's_order": {"agree": 10, "disagree": 0}}, "HSE06 against r²SCAN": {"on_each_member's_sign": {"agree": 5, "disagree": 0}, "on_each_pair's_order": {"agree": 10, "disagree": 0}, "mean_difference": -0.034, "mean_absolute_difference_as_percent_of_the_mean_size": 0.0, "mean_absolute_difference_in_changes_between_members_as_percent_of_their_mean_size": 2.6}, "PBEsol against r²SCAN": {"on_each_member's_sign": {"agree": 5, "disagree": 0}, "on_each_pair's_order": {"agree": 10, "disagree": 0}, "mean_difference": 0.114, "mean_absolute_difference_as_percent_of_the_mean_size": 0.0, "mean_absolute_difference_in_changes_between_members_as_percent_of_their_mean_size": 2.4}}}, {"quantity": "C 1s binding energy from the clean face's vacuum level, in eV", "methods_and_checks": ["Plane-wave PAW DFT in VASP 6.6.1, as the difference of total energies with and without a core hole, corrected on a surface for the hole's periodic images. Each functional takes the same structure, which r²SCAN+rVV10 in our DFT code relaxed, mostly from a learned potential's proposal. Each element's binding energies are tied to one measured line, so the functionals' agreement on their size shows little, and it's their changes between members that test them. The runs have a frozen core, and on our test molecules r²SCAN's 2p shifts of Al, Si, P and S were on average 6 to 7% larger than all-electron PySCF's, by up to 0.6 eV, and some metals' were off by as large a share or more. A small shift whose initial- and final-state parts nearly cancel can be off by a larger one. A member with unlike atoms of an element gives the sort that its note names. Unless the quantity names an element, that atom can be of another element from one member to the next, as the one that binds comes first. Outside metals each face has its own zero, its vacuum level, so a change of binding energy between faces includes that of their potentials, and spectra wouldn't show it as it stands. Members can differ in their site and coverage, and their own records have the known errors."], "members": [{"member": "Si(100)-(2×1), with one H on each dimer atom", "note": "1s of C in C3H9HfO3, bonded to 3 H and O; its sort is unchecked against measurements", "r²SCAN": 291.61, "HSE06": 291.61, "PBEsol": 291.52}, {"member": "hydroxylated monoclinic HfO₂(-111), with 2.3 terminal OH and 2.3 bridging OH per nm²", "note": "1s of C in C3H9HfO3, bonded to 3 H and O; its sort is unchecked against measurements", "r²SCAN": 291.98, "HSE06": 292.02, "PBEsol": 291.91}, {"member": "hydroxylated α-Al₂O₃(0001), with 15.3 bridging OH per nm²", "note": "1s of C in C3H9HfO3, bonded to 3 H and O; its sort is unchecked against measurements", "r²SCAN": 290.39, "HSE06": 290.39, "PBEsol": 290.33}, {"member": "α-cristobalite SiO₂(101) with 4.9 single silanols per nm²", "note": "1s of C in C3H9HfO3, bonded to 3 H and O; its sort is unchecked against measurements", "r²SCAN": 292.01, "HSE06": 292.04, "PBEsol": 291.96}, {"member": "β-Si₃N₄(0001) with 6.0 NH₂ and 6.0 NH per nm²", "note": "1s of C in C3H9HfO3, bonded to 3 H and O; its sort is unchecked against measurements", "r²SCAN": 289.99, "HSE06": 289.99, "PBEsol": 289.96}], "agreement": {"margin": 0.1, "all methods": {"on_each_member's_sign": {"agree": 5, "disagree": 0}, "on_each_pair's_order": {"agree": 9, "disagree": 0, "too_close_to_tell": 1}}, "HSE06 against r²SCAN": {"on_each_member's_sign": {"agree": 5, "disagree": 0}, "on_each_pair's_order": {"agree": 9, "disagree": 0, "too_close_to_tell": 1}, "mean_difference": 0.014, "mean_absolute_difference_as_percent_of_the_mean_size": 0.0, "mean_absolute_difference_in_changes_between_members_as_percent_of_their_mean_size": 2.0}, "PBEsol against r²SCAN": {"on_each_member's_sign": {"agree": 5, "disagree": 0}, "on_each_pair's_order": {"agree": 9, "disagree": 0, "too_close_to_tell": 1}, "mean_difference": -0.06, "mean_absolute_difference_as_percent_of_the_mean_size": 0.0, "mean_absolute_difference_in_changes_between_members_as_percent_of_their_mean_size": 2.5}}}, {"quantity": "shift from the substrate's own line, of a surface atom that the species has changed, in eV", "methods_and_checks": ["Plane-wave PAW DFT in VASP 6.6.1, as the difference of total energies with and without a core hole, corrected on a surface for the hole's periodic images. Each functional takes the same structure, which r²SCAN+rVV10 in our DFT code relaxed, mostly from a learned potential's proposal. Each element's binding energies are tied to one measured line, so the functionals' agreement on their size shows little, and it's their changes between members that test them. The runs have a frozen core, and on our test molecules r²SCAN's 2p shifts of Al, Si, P and S were on average 6 to 7% larger than all-electron PySCF's, by up to 0.6 eV, and some metals' were off by as large a share or more. A small shift whose initial- and final-state parts nearly cancel can be off by a larger one. A member with unlike atoms of an element gives the sort that its note names. Unless the quantity names an element, that atom can be of another element from one member to the next, as the one that binds comes first. Outside metals each face has its own zero, its vacuum level, so a change of binding energy between faces includes that of their potentials, and spectra wouldn't show it as it stands. Members can differ in their site and coverage, and their own records have the known errors."], "members": [{"member": "Si(100)-(2×1), with one H on each dimer atom", "note": "2p3/2 of surface Si bonded to 3 Si, and to Hf of the species; its sort is unchecked against measurements", "r²SCAN": -0.36, "HSE06": -0.32, "PBEsol": -0.31}, {"member": "hydroxylated monoclinic HfO₂(-111), with 2.3 terminal OH and 2.3 bridging OH per nm²", "note": "4f7/2 of surface Hf bonded to 6 O, and to O of the species; its sort is unchecked against measurements", "r²SCAN": 0.17, "HSE06": 0.18, "PBEsol": 0.15}, {"member": "hydroxylated α-Al₂O₃(0001), with 15.3 bridging OH per nm²", "note": "1s of surface O bonded to 2 Al, and to Hf of the species; its sort is unchecked against measurements", "r²SCAN": -0.63, "HSE06": -0.6, "PBEsol": -0.6}, {"member": "α-cristobalite SiO₂(101) with 4.9 single silanols per nm²", "note": "1s of surface O bonded to Si, and to Hf of the species; its sort is unchecked against measurements", "r²SCAN": -1.04, "HSE06": -1.02, "PBEsol": -0.99}, {"member": "β-Si₃N₄(0001) with 6.0 NH₂ and 6.0 NH per nm²", "note": "1s of surface N bonded to 2 Si, and to Hf of the species; its sort is unchecked against measurements", "r²SCAN": -0.88, "HSE06": -0.86, "PBEsol": -0.83}], "agreement": {"margin": 0.1, "all methods": {"on_each_member's_sign": {"agree": 5, "disagree": 0}, "on_each_pair's_order": {"agree": 10, "disagree": 0}}, "HSE06 against r²SCAN": {"on_each_member's_sign": {"agree": 5, "disagree": 0}, "on_each_pair's_order": {"agree": 10, "disagree": 0}, "mean_difference": 0.024, "mean_absolute_difference_as_percent_of_the_mean_size": 3.9, "mean_absolute_difference_in_changes_between_members_as_percent_of_their_mean_size": 2.4}, "PBEsol against r²SCAN": {"on_each_member's_sign": {"agree": 5, "disagree": 0}, "on_each_pair's_order": {"agree": 10, "disagree": 0}, "mean_difference": 0.032, "mean_absolute_difference_as_percent_of_the_mean_size": 6.5, "mean_absolute_difference_in_changes_between_members_as_percent_of_their_mean_size": 5.4}}}]}